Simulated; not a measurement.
{"material": "amorphous Al₀.₅Ti₀.₅O₁.₀₇N₀.₄₆ on Ge₇Sn", "family": "amorphous insulators on silicon, germanium and other cubic channels", "design": {"channel": "Ge7Sn", "host": "Al", "guest": "Ti", "share": 0.5, "nitrogen": 0.3}, "what": "one periodic stack of amorphous Al₀.₅Ti₀.₅O₁.₀₇N₀.₄₆ and Ge₇Sn(001), with two interfaces", "formula": "Al30Sn12Ti30Ge76N32O73", "method": "A stack is periodic, with two abrupt interfaces on Ge₇Sn(001), and has no native oxide, interlayer, hydrogen or fixed charge. The insulator has just enough extra anions to take the electrons of the faces' cut bonds. The channel is an unstrained, ordered cell of eight atoms, and not a random alloy. The insulator was melted and quenched between the faces by the learned potential PET-MAD, with every mass set to 25 u, under restraints that keep the channel whole, its back bonds free of anions, the anions apart and the film unpolarised. Then r²SCAN relaxed it for up to about eight steps at one k-point, with the channel's inner planes held, and lined up the two sides by the potentials at their atoms. The insulator's edges are medians over 6 cells of the glass alone, which PET-MAD quenched and r²SCAN relaxed. They are from PBE0 with 1/ε∞ of exact exchange, in one snapshot of PET-MAD's zero-point and 300 K vibrations. The channel's edges are HSE06's at r²SCAN's lattice, with the valence edge raised as spin–orbit coupling raises r²SCAN's. The code is our DFT code, but for the channel's lattice and spin–orbit shift and the glass's ε∞, which are VASP's.", "check_against_measurements": {"summary": "This method failed its check, against internal photoemission from one group on 12 channels and photoemission from seven groups on silicon. Between channels, a change in the insulator's conduction edge over the channel's valence edge was 0.68 eV off (root mean square), where 0.5 was allowed and predicting no change gives 0.70. A change of insulator was 0.69 eV off for electrons, against 0.64, and 0.87 for holes, against 0.92. Without silica, both were about twice as far off as predicting no change. Against internal photoemission, the conduction edges of insulators other than silica lay 0.5 eV too low on silicon, on average, and 0.5 eV too high on germanium. Barriers for holes were 0.7 eV too high on average, and Al₂O₃'s and HfO₂'s on silicon 0.9 to 2.3 eV too high. Nine of the alloy channels weren't compared, SiGe among them. The channel's gap, which the barrier for electrons subtracts, is unchecked, as are the density, the permittivity and the bonds.", "properties": {}}, "caveats": ["The potential feels no long-range field, and it sets where the ions near the interface end up, and so the interface's dipole. Melting eight pairs again in r²SCAN moved their mean barriers by up to 0.7 eV, and the standard errors leave that out.", "A stack has a gap if r²SCAN gives it over 0.3 eV at its one k-point. The others are averaged in, and the mean is unsound if they are the majority.", "By our own rule, a cell is partly crystallised if its cations' strongest Bragg peak is over half a perfect crystal's. Glassy ones have 0.15 to 0.4 of it, and some lie between.", "The hybrid's gaps of these glasses can miss those of real films by about 2 eV either way. Silica's is 9.9 eV against a measured 8.9 (Afanas'ev and Stesmans, 2000)."], "caution": "Some of these results are doubtful; see the notes after them.", "against_photoemission": "This very pair wasn't compared. In the check's Al₂O₃ on Ge₇Sn, the insulator's conduction edge over the channel's valence edge is within 0.1 eV of one group's measured value, and the barrier for holes is 0.97 eV above what follows from that group's gap of the insulator. Nitrogen moves the valence edge, and this design may miss by another amount.", "this_stack": {"electron_barrier_ev": 1.939, "hole_barrier_ev": 2.147, "r2scan_gap_at_one_k_point_ev": 0.383}, "mean_of_all_stacks": {"electron_barrier_ev": null, "hole_barrier_ev": null, "percent_with_a_gap": 40.0}, "partly_crystallised": false, "strongest_bragg_peak_of_the_cations": 0.147, "mean_atom_of_the_channel_faces": {"bonds_to_insulator_anions": 1.875, "bonds_to_insulator_cations": 0.312, "bonds_along_the_face": 0.125, "share_with_under_four_bonds": 0.125}, "largest_force_left_ev_angstrom": 0.056, "quench_ps": 14.4, "structure_from_learned_potential": {"lattice_angstrom": [[11.592, 0.0, 0.0], [0.0, 11.592, 0.0], [0.0, 0.0, 31.664]], "sites_fractional": [["Ge", 0.9924, 0.9789, 0.4713], ["Ge", 0.2776, 0.2939, 0.4678], ["Ge", 0.9852, 0.4652, 0.4636], ["Ge", 0.3048, 0.8121, 0.4551], ["Ge", 0.4738, 0.9506, 0.4633], ["Ge", 0.7462, 0.2843, 0.4562], ["Ge", 0.4934, 0.4796, 0.4516], ["Ge", 0.6887, 0.7003, 0.455], ["Ge", 0.1315, 0.3696, 0.4152], ["Sn", 0.3787, 0.1274, 0.4218], ["Ge", 0.1297, 0.8838, 0.4173], ["Sn", 0.3624, 0.6263, 0.4122], ["Ge", 0.6215, 0.3751, 0.4041], ["Sn", 0.8686, 0.1193, 0.4201], ["Ge", 0.6138, 0.8645, 0.4115], ["Sn", 0.8805, 0.6292, 0.4186], ["Ge", 0.0019, 0.2459, 0.3693], ["Ge", 0.2483, 0.0047, 0.3687], ["Ge", 0.0086, 0.758, 0.3691], ["Ge", 0.2377, 0.4938, 0.3654], ["Ge", 0.4988, 0.2458, 0.3655], ["Ge", 0.7446, 0.9921, 0.3686], ["Ge", 0.497, 0.748, 0.3638], ["Ge", 0.7538, 0.5026, 0.3658], ["Ge", 0.125, 0.125, 0.3218], ["Ge", 0.375, 0.375, 0.3218], ["Ge", 0.125, 0.625, 0.3218], ["Ge", 0.375, 0.875, 0.3218], ["Ge", 0.625, 0.125, 0.3218], ["Ge", 0.875, 0.375, 0.3218], ["Ge", 0.625, 0.625, 0.3218], ["Ge", 0.875, 0.875, 0.3218], ["Ge", 0.0041, 0.9959, 0.2776], ["Ge", 0.2459, 0.2541, 0.2776], ["Ge", 0.0041, 0.4959, 0.2776], ["Ge", 0.2459, 0.7541, 0.2776], ["Ge", 0.5041, 0.9959, 0.2776], ["Ge", 0.7459, 0.2541, 0.2776], ["Ge", 0.5041, 0.4959, 0.2776], ["Ge", 0.7459, 0.7541, 0.2776], ["Ge", 0.125, 0.375, 0.2303], ["Sn", 0.375, 0.125, 0.2303], ["Ge", 0.125, 0.875, 0.2303], ["Sn", 0.375, 0.625, 0.2303], ["Ge", 0.625, 0.375, 0.2303], ["Sn", 0.875, 0.125, 0.2303], ["Ge", 0.625, 0.875, 0.2303], ["Sn", 0.875, 0.625, 0.2303], ["Ge", 0.0041, 0.2541, 0.183], ["Ge", 0.2459, 0.9959, 0.183], ["Ge", 0.0041, 0.7541, 0.183], ["Ge", 0.2459, 0.4959, 0.183], ["Ge", 0.5041, 0.2541, 0.183], ["Ge", 0.7459, 0.9959, 0.183], ["Ge", 0.5041, 0.7541, 0.183], ["Ge", 0.7459, 0.4959, 0.183], ["Ge", 0.125, 0.125, 0.1388], ["Ge", 0.375, 0.375, 0.1388], ["Ge", 0.125, 0.625, 0.1388], ["Ge", 0.375, 0.875, 0.1388], ["Ge", 0.625, 0.125, 0.1388], ["Ge", 0.875, 0.375, 0.1388], ["Ge", 0.625, 0.625, 0.1388], ["Ge", 0.875, 0.875, 0.1388], ["Ge", 0.0092, 0.9952, 0.0927], ["Ge", 0.2469, 0.2519, 0.0913], ["Ge", 0.994, 0.5096, 0.0942], ["Ge", 0.2541, 0.7511, 0.0944], ["Ge", 0.4955, 0.0048, 0.0932], ["Ge", 0.7531, 0.247, 0.0946], ["Ge", 0.5045, 0.4985, 0.0929], ["Ge", 0.7482, 0.7556, 0.0922], ["Ge", 0.1241, 0.3927, 0.0508], ["Sn", 0.3475, 0.0998, 0.0373], ["Ge", 0.1647, 0.9009, 0.0496], ["Sn", 0.3899, 0.6391, 0.0413], ["Ge", 0.6271, 0.3671, 0.0509], ["Sn", 0.8797, 0.1219, 0.0417], ["Ge", 0.6386, 0.8995, 0.0494], ["Sn", 0.891, 0.6509, 0.0394], ["Ge", 0.9796, 0.303, 0.0014], ["Ge", 0.2772, 0.0086, 0.9462], ["Ge", 0.0859, 0.7603, 0.9944], ["Ge", 0.2371, 0.5136, 0.0], ["Ge", 0.5316, 0.2287, 0.9982], ["Ge", 0.7409, 0.0067, 0.9889], ["Ge", 0.4994, 0.8185, 0.9965], ["Ge", 0.7536, 0.4855, 0.0039], ["O", 0.0636, 0.0299, 0.5183], ["O", 0.894, 0.7666, 0.8192], ["O", 0.2484, 0.4769, 0.5488], ["O", 0.2579, 0.3821, 0.6615], ["O", 0.5212, 0.6241, 0.8268], ["Ti", 0.7991, 0.0115, 0.8861], ["N", 0.1244, 0.249, 0.7648], ["O", 0.29, 0.5864, 0.8184], ["O", 0.4399, 0.1908, 0.7813], ["N", 0.2916, 0.4128, 0.9598], ["Ti", 0.1726, 0.5734, 0.7847], ["N", 0.7249, 0.6272, 0.883], ["O", 0.9262, 0.8732, 0.5053], ["Ti", 0.3962, 0.4175, 0.548], ["Al", 0.2844, 0.1683, 0.7748], ["O", 0.233, 0.9722, 0.6513], ["O", 0.006, 0.001, 0.6101], ["O", 0.3985, 0.5245, 0.623], ["O", 0.1053, 0.7263, 0.7698], ["Ti", 0.3188, 0.5361, 0.6756], ["N", 0.6645, 0.179, 0.6993], ["Al", 0.3137, 0.0498, 0.6094], ["O", 0.251, 0.7157, 0.8845], ["N", 0.1331, 0.4931, 0.9023], ["Al", 0.345, 0.1841, 0.8768], ["Al", 0.3752, 0.303, 0.6378], ["O", 0.5566, 0.3579, 0.7457], ["N", 0.7677, 0.2022, 0.8909], ["O", 0.8673, 0.8641, 0.8948], ["Ti", 0.1119, 0.4591, 0.5715], ["Ti", 0.1616, 0.9044, 0.7705], ["Ti", 0.0443, 0.1058, 0.742], ["O", 0.3485, 0.1545, 0.647], ["Ti", 0.0199, 0.9072, 0.5612], ["Ti", 0.7804, 0.8529, 0.541], ["N", 0.0515, 0.4801, 0.8114], ["Ti", 0.6156, 0.1644, 0.9177], ["O", 0.4956, 0.1644, 0.8692], ["O", 0.6944, 0.988, 0.6586], ["O", 0.7432, 0.0094, 0.5319], ["N", 0.1738, 0.2594, 0.5079], ["Ti", 0.8067, 0.2589, 0.7026], ["O", 0.7248, 0.007, 0.762], ["Ti", 0.504, 0.2259, 0.7239], ["Ti", 0.4204, 0.4086, 0.9251], ["Ti", 0.3895, 0.8259, 0.5538], ["Ti", 0.7599, 0.1679, 0.5464], ["N", 0.7069, 0.7511, 0.5082], ["Al", 0.3863, 0.6407, 0.8611], ["N", 0.1559, 0.6275, 0.975], ["O", 0.1339, 0.9316, 0.8713], ["O", 0.2171, 0.0984, 0.5729], ["Al", 0.529, 0.1172, 0.8173], ["O", 0.6512, 0.1357, 0.5928], ["Al", 0.1271, 0.6616, 0.9162], ["N", 0.4904, 0.9475, 0.5207], ["O", 0.8041, 0.7634, 0.6593], ["O", 0.8977, 0.8008, 0.5793], ["O", 0.448, 0.7923, 0.8649], ["O", 0.3983, 0.8393, 0.6996], ["O", 0.8635, 0.3903, 0.9805], ["O", 0.0424, 0.2814, 0.9487], ["O", 0.8879, 0.565, 0.6213], ["Al", 0.9535, 0.7297, 0.7709], ["O", 0.667, 0.1931, 0.8099], ["O", 0.479, 0.7806, 0.7662], ["N", 0.7546, 0.4135, 0.7092], ["Ti", 0.1808, 0.3547, 0.9167], ["O", 0.8802, 0.4133, 0.8831], ["Ti", 0.4063, 0.9315, 0.7589], ["Al", 0.7882, 0.8868, 0.7947], ["Ti", 0.7428, 0.3051, 0.8441], ["O", 0.2129, 0.488, 0.7346], ["N", 0.6358, 0.9991, 0.9011], ["Al", 0.1752, 0.7155, 0.6173], ["Al", 0.0128, 0.2549, 0.6467], ["N", 0.2588, 0.1334, 0.832], ["O", 0.4644, 0.5655, 0.9058], ["N", 0.6777, 0.5182, 0.9561], ["O", 0.6361, 0.4963, 0.6411], ["Al", 0.7774, 0.745, 0.7143], ["N", 0.5139, 0.2872, 0.9442], ["Al", 0.9144, 0.7091, 0.6255], ["Ti", 0.0761, 0.9362, 0.656], ["N", 0.5405, 0.7421, 0.6461], ["O", 0.048, 0.7797, 0.6459], ["N", 0.5913, 0.5855, 0.4749], ["Ti", 0.1675, 0.3441, 0.7124], ["Al", 0.7614, 0.503, 0.6052], ["Al", 0.0148, 0.9145, 0.9075], ["O", 0.2928, 0.7909, 0.5103], ["Ti", 0.5025, 0.9026, 0.9119], ["O", 0.1142, 0.1615, 0.6799], ["O", 0.3527, 0.9645, 0.8937], ["O", 0.4979, 0.0404, 0.7234], ["O", 0.7396, 0.4795, 0.8036], ["Al", 0.4089, 0.8383, 0.6438], ["O", 0.5203, 0.5058, 0.5521], ["Al", 0.5375, 0.786, 0.8179], ["Ti", 0.7762, 0.5212, 0.7487], ["O", 0.566, 0.7656, 0.9452], ["Al", 0.6053, 0.6305, 0.5315], ["N", 0.4401, 0.9549, 0.6021], ["O", 0.0066, 0.4644, 0.5242], ["Al", 0.7974, 0.1238, 0.788], ["Ti", 0.5786, 0.4508, 0.6973], ["Ti", 0.1026, 0.18, 0.5477], ["Ti", 0.0303, 0.3186, 0.8083], ["Al", 0.6733, 0.8387, 0.6456], ["Ti", 0.5364, 0.6031, 0.6128], ["Al", 0.7599, 0.4824, 0.9083], ["N", 0.0658, 0.2569, 0.8629], ["O", 0.3293, 0.3408, 0.8834], ["O", 0.3994, 0.299, 0.5836], ["N", 0.4392, 0.9386, 0.9659], ["N", 0.6844, 0.2283, 0.5036], ["Al", 0.2607, 0.1041, 0.6899], ["Ti", 0.5155, 0.7221, 0.7117], ["Al", 0.6466, 0.551, 0.8396], ["O", 0.6492, 0.8392, 0.709], ["Ti", 0.9475, 0.2262, 0.903], ["O", 0.8719, 0.2644, 0.8099], ["Ti", 0.5761, 0.9932, 0.5697], ["O", 0.2678, 0.1542, 0.9237], ["Ti", 0.1168, 0.0851, 0.847], ["N", 0.2832, 0.8742, 0.8024], ["O", 0.6486, 0.4141, 0.8716], ["N", 0.0612, 0.0267, 0.793], ["Al", 0.6469, 0.0046, 0.714], ["N", 0.0704, 0.8071, 0.9414], ["N", 0.4603, 0.5675, 0.7049], ["N", 0.8546, 0.386, 0.475], ["O", 0.6695, 0.8719, 0.5883], ["N", 0.962, 0.0682, 0.9034], ["O", 0.861, 0.8355, 0.7473], ["O", 0.978, 0.6454, 0.8852], ["O", 0.0464, 0.9579, 0.7114], ["O", 0.3138, 0.2325, 0.7209], ["O", 0.1316, 0.819, 0.572], ["O", 0.6707, 0.6299, 0.7281], ["N", 0.2577, 0.0239, 0.7414], ["Al", 0.6029, 0.6296, 0.925], ["O", 0.9192, 0.2141, 0.5392], ["O", 0.8911, 0.157, 0.7423], ["O", 0.0291, 0.3607, 0.6881], ["Al", 0.8499, 0.7245, 0.8703], ["O", 0.5013, 0.9707, 0.8059], ["O", 0.8921, 0.6268, 0.7363], ["Al", 0.2762, 0.8591, 0.8618], ["O", 0.6836, 0.6169, 0.5796], ["O", 0.1072, 0.5913, 0.5974], ["Al", 0.0056, 0.5024, 0.8685], ["O", 0.0747, 0.3048, 0.5966], ["O", 0.8265, 0.0146, 0.8283], ["N", 0.644, 0.1303, 0.9769], ["O", 0.316, 0.7727, 0.6059], ["O", 0.4912, 0.3284, 0.6728], ["Al", 0.7181, 0.1324, 0.6439], ["O", 0.2345, 0.6559, 0.666], ["N", 0.4006, 0.3861, 0.4857], ["O", 0.4932, 0.7154, 0.5566], ["N", 0.8586, 0.2112, 0.6496], ["O", 0.6816, 0.8111, 0.8205], ["Al", 0.8844, 0.3647, 0.5324], ["O", 0.7865, 0.385, 0.5721]]}, "structure_after_r2scan": {"lattice_angstrom": [[11.592, 0.0, 0.0], [0.0, 11.592, 0.0], [0.0, 0.0, 31.664]], "sites_fractional": [["Ge", 0.991, 0.9774, 0.4708], ["Ge", 0.2746, 0.2899, 0.4678], ["Ge", 0.9832, 0.4616, 0.4644], ["Ge", 0.3029, 0.8094, 0.4557], ["Ge", 0.4719, 0.9464, 0.4638], ["Ge", 0.7442, 0.2809, 0.4575], ["Ge", 0.4936, 0.4764, 0.4518], ["Ge", 0.6869, 0.6973, 0.4558], ["Ge", 0.1312, 0.3698, 0.4148], ["Sn", 0.3799, 0.1249, 0.4225], ["Ge", 0.1284, 0.881, 0.4169], ["Sn", 0.3613, 0.6251, 0.4126], ["Ge", 0.6226, 0.3721, 0.404], ["Sn", 0.8678, 0.1183, 0.4194], ["Ge", 0.6127, 0.8621, 0.4119], ["Sn", 0.8794, 0.6281, 0.4192], ["Ge", 0.0019, 0.2469, 0.3694], ["Ge", 0.248, 0.0041, 0.369], ["Ge", 0.0073, 0.7564, 0.3689], ["Ge", 0.238, 0.4932, 0.3654], ["Ge", 0.4972, 0.2443, 0.3657], ["Ge", 0.7428, 0.9897, 0.3684], ["Ge", 0.4962, 0.7465, 0.3642], ["Ge", 0.7533, 0.5014, 0.3663], ["Ge", 0.125, 0.125, 0.3218], ["Ge", 0.375, 0.375, 0.3218], ["Ge", 0.125, 0.625, 0.3218], ["Ge", 0.375, 0.875, 0.3218], ["Ge", 0.625, 0.125, 0.3218], ["Ge", 0.875, 0.375, 0.3218], ["Ge", 0.625, 0.625, 0.3218], ["Ge", 0.875, 0.875, 0.3218], ["Ge", 0.0041, 0.9959, 0.2776], ["Ge", 0.2459, 0.2541, 0.2776], ["Ge", 0.0041, 0.4959, 0.2776], ["Ge", 0.2459, 0.7541, 0.2776], ["Ge", 0.5041, 0.9959, 0.2776], ["Ge", 0.7459, 0.2541, 0.2776], ["Ge", 0.5041, 0.4959, 0.2776], ["Ge", 0.7459, 0.7541, 0.2776], ["Ge", 0.125, 0.375, 0.2303], ["Sn", 0.375, 0.125, 0.2303], ["Ge", 0.125, 0.875, 0.2303], ["Sn", 0.375, 0.625, 0.2303], ["Ge", 0.625, 0.375, 0.2303], ["Sn", 0.875, 0.125, 0.2303], ["Ge", 0.625, 0.875, 0.2303], ["Sn", 0.875, 0.625, 0.2303], ["Ge", 0.0041, 0.2541, 0.183], ["Ge", 0.2459, 0.9959, 0.183], ["Ge", 0.0041, 0.7541, 0.183], ["Ge", 0.2459, 0.4959, 0.183], ["Ge", 0.5041, 0.2541, 0.183], ["Ge", 0.7459, 0.9959, 0.183], ["Ge", 0.5041, 0.7541, 0.183], ["Ge", 0.7459, 0.4959, 0.183], ["Ge", 0.125, 0.125, 0.1388], ["Ge", 0.375, 0.375, 0.1388], ["Ge", 0.125, 0.625, 0.1388], ["Ge", 0.375, 0.875, 0.1388], ["Ge", 0.625, 0.125, 0.1388], ["Ge", 0.875, 0.375, 0.1388], ["Ge", 0.625, 0.625, 0.1388], ["Ge", 0.875, 0.875, 0.1388], ["Ge", 0.0128, 0.99, 0.0942], ["Ge", 0.2437, 0.2511, 0.092], ["Ge", 0.9939, 0.5093, 0.0942], ["Ge", 0.2543, 0.7501, 0.0952], ["Ge", 0.4913, 0.0065, 0.0941], ["Ge", 0.7507, 0.2466, 0.094], ["Ge", 0.5062, 0.497, 0.0936], ["Ge", 0.7514, 0.7513, 0.0933], ["Ge", 0.1274, 0.3945, 0.0512], ["Sn", 0.3373, 0.0937, 0.0389], ["Ge", 0.1671, 0.8999, 0.0511], ["Sn", 0.3889, 0.635, 0.0423], ["Ge", 0.6241, 0.3666, 0.0498], ["Sn", 0.8986, 0.1284, 0.0436], ["Ge", 0.6234, 0.8823, 0.053], ["Sn", 0.8902, 0.6477, 0.0386], ["Ge", 0.9846, 0.3074, 0.0018], ["Ge", 0.2813, 0.0087, 0.9502], ["Ge", 0.0794, 0.7598, 0.9967], ["Ge", 0.2363, 0.5164, 0.0007], ["Ge", 0.5166, 0.2307, 0.9986], ["Ge", 0.716, 0.0348, 0.0127], ["Ge", 0.4919, 0.8105, 0.9979], ["Ge", 0.7522, 0.4843, 0.0039], ["O", 0.0651, 0.0246, 0.5177], ["O", 0.896, 0.7648, 0.8198], ["O", 0.2563, 0.4745, 0.5478], ["O", 0.2562, 0.3769, 0.6624], ["O", 0.5169, 0.626, 0.8265], ["Ti", 0.7943, 0.009, 0.8859], ["N", 0.1211, 0.2414, 0.7665], ["O", 0.2855, 0.5819, 0.8211], ["O", 0.4389, 0.1819, 0.7813], ["N", 0.2935, 0.4132, 0.9611], ["Ti", 0.1716, 0.5652, 0.7859], ["N", 0.7224, 0.6267, 0.8827], ["O", 0.9224, 0.871, 0.5044], ["Ti", 0.3998, 0.4085, 0.5465], ["Al", 0.2842, 0.1622, 0.7747], ["O", 0.2291, 0.971, 0.6513], ["O", 0.0044, 0.9929, 0.6078], ["O", 0.3977, 0.5198, 0.6249], ["O", 0.1055, 0.7173, 0.7709], ["Ti", 0.3186, 0.5302, 0.6771], ["N", 0.6656, 0.1762, 0.6994], ["Al", 0.3135, 0.0462, 0.6097], ["O", 0.2493, 0.7155, 0.8868], ["N", 0.1286, 0.4885, 0.905], ["Al", 0.3435, 0.1829, 0.8779], ["Al", 0.3732, 0.2992, 0.6381], ["O", 0.5536, 0.3528, 0.7465], ["N", 0.7588, 0.2012, 0.8909], ["O", 0.862, 0.8608, 0.896], ["Ti", 0.1191, 0.4491, 0.5699], ["Ti", 0.1667, 0.8929, 0.7709], ["Ti", 0.0401, 0.099, 0.7408], ["O", 0.3487, 0.1503, 0.6478], ["Ti", 0.0194, 0.8981, 0.5596], ["Ti", 0.7782, 0.8507, 0.5405], ["N", 0.0499, 0.4734, 0.8134], ["Ti", 0.6121, 0.1606, 0.9181], ["O", 0.4932, 0.1584, 0.87], ["O", 0.698, 0.9843, 0.6589], ["O", 0.7392, 0.0066, 0.5311], ["N", 0.1731, 0.2596, 0.5097], ["Ti", 0.8066, 0.2556, 0.7027], ["O", 0.7267, 0.0035, 0.7621], ["Ti", 0.5032, 0.2241, 0.7243], ["Ti", 0.4197, 0.4087, 0.9245], ["Ti", 0.3879, 0.8213, 0.5543], ["Ti", 0.7574, 0.1641, 0.546], ["N", 0.7029, 0.7471, 0.5094], ["Al", 0.3865, 0.643, 0.8613], ["N", 0.1472, 0.6257, 0.9769], ["O", 0.122, 0.9382, 0.8745], ["O", 0.2169, 0.094, 0.5732], ["Al", 0.5263, 0.1095, 0.8179], ["O", 0.651, 0.1302, 0.5931], ["Al", 0.1229, 0.6608, 0.9178], ["N", 0.4884, 0.9394, 0.5213], ["O", 0.8038, 0.7603, 0.6593], ["O", 0.8957, 0.7953, 0.5786], ["O", 0.4589, 0.7899, 0.8686], ["O", 0.3987, 0.8381, 0.6996], ["O", 0.8609, 0.383, 0.9832], ["O", 0.0407, 0.2774, 0.9492], ["O", 0.886, 0.5606, 0.6225], ["Al", 0.9541, 0.7251, 0.7714], ["O", 0.6625, 0.1868, 0.8103], ["O", 0.4759, 0.7793, 0.7662], ["N", 0.7526, 0.4094, 0.7108], ["Ti", 0.1813, 0.3532, 0.9197], ["O", 0.878, 0.4104, 0.8847], ["Ti", 0.4104, 0.9318, 0.7541], ["Al", 0.7913, 0.8846, 0.7949], ["Ti", 0.735, 0.3051, 0.8427], ["O", 0.2142, 0.4799, 0.7368], ["N", 0.6336, 0.9971, 0.905], ["Al", 0.1751, 0.7047, 0.6179], ["Al", 0.013, 0.2556, 0.6473], ["N", 0.2594, 0.1306, 0.8325], ["O", 0.4627, 0.566, 0.9065], ["N", 0.6782, 0.5172, 0.9559], ["O", 0.6355, 0.4899, 0.6415], ["Al", 0.7788, 0.7426, 0.7142], ["N", 0.5113, 0.2862, 0.944], ["Al", 0.9119, 0.7045, 0.6252], ["Ti", 0.0742, 0.9274, 0.6534], ["N", 0.541, 0.738, 0.647], ["O", 0.0467, 0.7693, 0.6458], ["N", 0.5921, 0.58, 0.476], ["Ti", 0.1652, 0.3377, 0.7132], ["Al", 0.7606, 0.4987, 0.6054], ["Al", 0.0052, 0.9164, 0.9111], ["O", 0.2906, 0.7873, 0.5109], ["Ti", 0.4993, 0.8976, 0.9135], ["O", 0.1157, 0.1659, 0.6815], ["O", 0.3459, 0.9552, 0.8973], ["O", 0.5035, 0.0351, 0.7236], ["O", 0.736, 0.478, 0.8038], ["Al", 0.4095, 0.833, 0.6438], ["O", 0.5193, 0.5015, 0.5534], ["Al", 0.5355, 0.7973, 0.818], ["Ti", 0.7752, 0.5199, 0.7491], ["O", 0.5652, 0.7631, 0.9481], ["Al", 0.6046, 0.627, 0.5326], ["N", 0.4398, 0.9501, 0.6027], ["O", 0.0077, 0.4595, 0.5245], ["Al", 0.7941, 0.1217, 0.7884], ["Ti", 0.5788, 0.4468, 0.697], ["Ti", 0.1024, 0.1741, 0.5478], ["Ti", 0.0251, 0.3126, 0.8083], ["Al", 0.6733, 0.8355, 0.6453], ["Ti", 0.534, 0.5986, 0.6134], ["Al", 0.7559, 0.4813, 0.9072], ["N", 0.0525, 0.2385, 0.8621], ["O", 0.3262, 0.339, 0.8843], ["O", 0.3984, 0.2941, 0.5842], ["N", 0.4345, 0.9335, 0.9687], ["N", 0.679, 0.2288, 0.505], ["Al", 0.258, 0.1003, 0.6897], ["Ti", 0.5181, 0.7172, 0.7128], ["Al", 0.6426, 0.5535, 0.8389], ["O", 0.6505, 0.836, 0.7095], ["Ti", 0.9372, 0.2224, 0.9045], ["O", 0.8642, 0.266, 0.8094], ["Ti", 0.5742, 0.9888, 0.5697], ["O", 0.2769, 0.1533, 0.9265], ["Ti", 0.1158, 0.0811, 0.843], ["N", 0.2741, 0.8668, 0.8074], ["O", 0.6441, 0.4147, 0.8712], ["N", 0.06, 0.0145, 0.7907], ["Al", 0.6524, 0.9999, 0.7137], ["N", 0.0694, 0.8093, 0.9436], ["N", 0.4621, 0.5635, 0.7066], ["N", 0.8545, 0.3808, 0.4757], ["O", 0.6689, 0.8691, 0.5884], ["N", 0.9382, 0.0647, 0.9127], ["O", 0.8633, 0.8313, 0.7476], ["O", 0.9767, 0.6431, 0.8866], ["O", 0.0374, 0.9612, 0.7067], ["O", 0.3109, 0.2276, 0.722], ["O", 0.1288, 0.8078, 0.5722], ["O", 0.6711, 0.6283, 0.7283], ["N", 0.2623, 0.0158, 0.7412], ["Al", 0.6022, 0.6296, 0.9251], ["O", 0.9165, 0.2087, 0.5392], ["O", 0.8899, 0.1557, 0.7436], ["O", 0.0256, 0.3588, 0.6898], ["Al", 0.8486, 0.7224, 0.8704], ["O", 0.4991, 0.9625, 0.8068], ["O", 0.8932, 0.622, 0.737], ["Al", 0.2589, 0.8599, 0.8656], ["O", 0.6824, 0.613, 0.5809], ["O", 0.1126, 0.5764, 0.5987], ["Al", 0.0032, 0.4991, 0.8702], ["O", 0.0752, 0.3002, 0.5968], ["O", 0.83, 0.014, 0.8285], ["N", 0.6365, 0.1313, 0.9807], ["O", 0.3135, 0.7687, 0.6072], ["O", 0.4879, 0.3247, 0.6738], ["Al", 0.7197, 0.1284, 0.6436], ["O", 0.2341, 0.6501, 0.6679], ["N", 0.4006, 0.3803, 0.4847], ["O", 0.4919, 0.7102, 0.5588], ["N", 0.8599, 0.2066, 0.65], ["O", 0.6822, 0.8118, 0.8204], ["Al", 0.8852, 0.3601, 0.5332], ["O", 0.7872, 0.3811, 0.5726]]}, "definitions": "The barrier for holes is the channel's valence edge less the insulator's, and that for electrons is the insulator's conduction edge less the channel's. By our own rule, the glass's valence edge passes over one filled level for every 20 anions, which in oxides usually puts it 0.2 to 0.7 eV under the highest, and with nitrogen can put it further. Its conduction edge passes over up to as many empty levels that are spread over fewer than ten atoms.", "notes_on_the_results": {"caveats": ["The channel has next to no gap in this calculation, and any that the real one has would lower the barrier for electrons."], "why_null": "Most of this design's stacks have no gap, so charge can cross their interfaces and pin the line-up. The mean barriers are left null, as are those of each stack with no gap."}, "run_times": ["r²SCAN and HSE06 on the channel's crystal in our DFT code (8 atoms): 55 s on 16 vCPUs (Intel Xeon).", "melt, quench and vibrations of the glass with PET-MAD, 6 runs (116 atoms): 3,328 to 3,561 s each on 4 vCPUs (AMD EPYC).", "r²SCAN relaxation of the glass in our DFT code, 6 runs (116 atoms): 139 to 421 s each on 16 vCPUs (AMD EPYC, Intel Xeon).", "levels of the glass in our DFT code, once with HSE06 and twice with dielectric-dependent PBE0, 6 runs (116 atoms): 267 to 682 s each on 16 vCPUs (AMD EPYC, Intel Xeon).", "melt and quench of the insulator on the channel with PET-MAD, 10 runs (253 atoms): 645 to 1,975 s each on 16 vCPUs (AMD EPYC, Intel Xeon).", "r²SCAN relaxation of the stack in our DFT code, 10 runs (253 atoms): 251 to 527 s each on 16 vCPUs (AMD EPYC, Intel Xeon)."]}